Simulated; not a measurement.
{"material": "amorphous Zr₈₁Al₁₃La₆ oxide", "family": "amorphous high-κ oxides", "design": {"base": "Zr", "second": "Al", "second_percent": 13, "third": "La", "third_percent": 6, "fourth": null, "fourth_percent": 0, "nitrogen": 0}, "nominal_atomic_percent": {"Al": 4.48, "La": 2.07, "O": 65.58, "Zr": 27.88}, "method": "One cell of this glass, which learned potentials quenched from the melt and DFT then relaxed. One cell's values scatter about the glass's. Springs kept the hot anions from pairing. So fast a quench leaves more disorder than a real glass has, and the composition may really crystallise or unmix. VASP then calculated the cells in r²SCAN+rVV10 at one k-point, without spin. A cell counts as relaxed if no force is over 0.15 eV/Å. A learned potential proposes how the ions follow a strain or a field, and directions in which it slides are pinned. That can leave one cell's modulus a fifth too high. The moduli are Voigt's averages, an upper bound. Neighbours are counted within 1.32 times the cation's usual distance to its three nearest anions, and their means are over the cations. The mean bond length averages each kind of bond's median. The formation energy is from the elements' crystals and molecules, whose runs had their own cutoff and k-meshes, with no correction. The electrons' responses are plain r²SCAN's. The spectrum is of independent electrons on a finer mesh, with the empty bands raised by HSE06's shift. Tauc's line is fitted where α is 30,000 to 200,000 per cm, and no gap is given where it ends well below the cells' lowest transitions. The index is at 633 nm, from ε∞ in a finite field, with that spectrum's dispersion.", "check_against_measurements": {"summary": "Against measurements on dense films and bulk glasses of oxides and oxynitrides, this method's mean error, and its root-mean-square error in a change, were: density 1% low and 5% (45 cases); Young's modulus 18% low and 21% (29 cases); index 1% high and 3% (34 cases); dielectric constant κ 3% low and 37% (76 cases); Tauc gap 13% low and 23% (31 cases, and 1 with no value). Over amorphous materials of all sorts, they were 1% high and 2% for 50 bond lengths, and 1% high and 13% for 53 coordination numbers. No formation energy or thermal conductivity was compared.", "properties": {"density": {"bar": "met", "least_change_taken_as_resolved": "12%"}, "Young's modulus": {"bar": "missed, with an error in a change of 21% (23% among films), against a bar of 11% and 64% for predicting no change", "least_change_taken_as_resolved": "26%"}, "refractive index": {"bar": "missed, with an error in a change of 4.1% among films, against a bar of 3.5% and 19% for predicting no change", "least_change_taken_as_resolved": "7%"}, "dielectric constant κ": {"bar": "missed, with an error in a change of 37% (45% among films), against a bar of 15% and 90% for predicting no change", "least_change_taken_as_resolved": "57%"}, "Tauc gap": {"bar": "missed, with an error in a change of 23%, against a bar of 9% and 39% for predicting no change", "least_change_taken_as_resolved": "26%"}, "mean bond length": {"bar": "missed, with an error in a change of 2.7% among films, against a bar of 2% and 22% for predicting no change", "least_change_taken_as_resolved": "4%"}, "mean coordination number": {"bar": "missed, with an error in a change of 13% (15% among films), against a bar of 10% and 69% for predicting no change", "least_change_taken_as_resolved": "17%"}}}, "known_limit": "In the comparison with measurements, five of nine films with much La or Zr had a calculated κ of 1.6 to 1.8 times the measured one, though two of LaLuO₃ had a third too little. So a rise in κ that comes from adding either may not be real.", "atoms_in_the_cell": {"Al": 4, "La": 2, "O": 65, "Zr": 28}, "density_g_per_cm3": 5.309, "youngs_modulus_gpa": 125.329, "mean_coordination": 6.206, "mean_bond_length_angstrom": 2.128, "formation_energy_ev_per_atom": -3.63, "bulk_modulus_gpa": 111.287, "shear_modulus_gpa": 47.752, "failures": [], "structure_from_the_learned_potential": {"cubic_cell_side_angstrom": 10.765, "positions_angstrom": {"Al": [[5.146, 1.972, 2.706], [2.951, 9.983, 2.31], [5.124, 1.16, 10.584], [10.073, 8.218, 2.957]], "La": [[9.626, 2.758, 10.289], [0.687, 4.917, 3.597]], "O": [[8.171, 1.818, 8.463], [0.873, 7.264, 10.072], [0.196, 6.947, 2.151], [7.58, 3.325, 6.269], [6.064, 2.656, 10.205], [1.848, 4.143, 8.158], [5.802, 9.353, 7.342], [1.423, 6.681, 7.716], [9.607, 3.118, 4.193], [4.49, 5.286, 4.901], [7.16, 10.467, 3.693], [10.306, 0.649, 7.09], [9.406, 9.462, 1.827], [6.073, 7.403, 9.64], [3.309, 8.643, 7.122], [2.117, 0.076, 6.249], [1.403, 2.147, 3.976], [2.372, 7.111, 4.412], [10.488, 3.132, 6.991], [4.796, 3.422, 1.697], [8.126, 8.487, 5.705], [8.979, 1.708, 1.847], [6.671, 8.801, 1.366], [8.803, 7.206, 0.039], [7.821, 0.138, 6.414], [0.705, 1.81, 9.464], [9.805, 0.521, 4.552], [3.016, 2.229, 6.652], [3.473, 1.857, 10.66], [7.33, 5.123, 4.131], [0.456, 8.928, 7.055], [1.357, 4.749, 0.069], [4.737, 10.752, 5.428], [2.787, 5.035, 2.482], [5.547, 10.27, 9.928], [2.498, 9.917, 4.027], [7.361, 5.088, 1.494], [3.868, 4.732, 10.386], [5.933, 0.944, 1.408], [3.318, 10.01, 0.503], [5.191, 3.616, 6.854], [3.753, 0.816, 2.706], [9.204, 6.411, 7.36], [3.944, 5.755, 7.854], [8.273, 0.022, 10.473], [1.116, 2.273, 1.227], [6.745, 2.567, 3.406], [3.791, 8.387, 2.235], [5.17, 6.445, 1.455], [5.905, 7.688, 4.043], [9.892, 4.318, 1.59], [8.434, 8.881, 8.686], [5.557, 1.189, 8.075], [6.679, 6.57, 7.08], [10.038, 5.714, 5.241], [8.65, 7.287, 3.445], [4.438, 2.613, 4.306], [9.642, 5.008, 9.464], [3.473, 7.726, 9.59], [2.507, 10.754, 8.741], [6.903, 4.8, 9.272], [10.748, 8.791, 4.484], [1.595, 4.707, 5.63], [0.459, 9.854, 9.96], [1.21, 10.578, 1.904]], "Zr": [[6.562, 3.032, 8.188], [6.388, 9.528, 5.185], [8.198, 6.494, 5.495], [1.872, 8.729, 5.458], [8.319, 3.658, 2.78], [0.061, 1.208, 2.879], [3.901, 6.543, 3.312], [3.279, 4.319, 6.588], [7.992, 6.518, 8.928], [1.221, 1.678, 7.55], [10.474, 5.966, 0.421], [0.149, 5.202, 7.074], [9.448, 9.15, 10.466], [4.798, 8.534, 0.343], [2.79, 3.573, 0.998], [2.397, 5.769, 9.357], [7.636, 10.735, 1.817], [9.102, 2.014, 5.986], [1.647, 8.662, 8.696], [6.985, 7.055, 2.369], [3.028, 1.145, 4.665], [9.676, 9.774, 5.999], [7.24, 10.619, 8.531], [5.769, 4.588, 0.308], [5.939, 3.822, 4.978], [5.027, 7.43, 7.929], [1.823, 0.6, 0.0], [4.078, 10.691, 7.364]]}}, "structure_relaxed_by_dft": {"cubic_cell_side_angstrom": 10.757, "positions_angstrom": {"Al": [[5.139, 1.968, 2.697], [2.939, 9.969, 2.308], [5.113, 1.165, 10.557], [10.071, 8.225, 2.957]], "La": [[9.603, 2.77, 10.272], [0.701, 4.918, 3.608]], "O": [[8.179, 1.818, 8.438], [0.88, 7.261, 10.074], [0.214, 6.964, 2.149], [7.575, 3.324, 6.252], [6.062, 2.657, 10.191], [1.852, 4.135, 8.161], [5.811, 9.347, 7.341], [1.408, 6.679, 7.722], [9.616, 3.098, 4.176], [4.486, 5.274, 4.899], [7.127, 10.474, 3.685], [10.294, 0.642, 7.082], [9.397, 9.469, 1.831], [6.069, 7.379, 9.638], [3.312, 8.642, 7.122], [2.113, 0.065, 6.247], [1.403, 2.146, 3.995], [2.387, 7.1, 4.422], [10.48, 3.123, 6.995], [4.798, 3.42, 1.69], [8.12, 8.485, 5.683], [8.962, 1.722, 1.828], [6.67, 8.803, 1.352], [8.79, 7.201, 0.054], [7.813, 0.138, 6.409], [0.676, 1.797, 9.47], [9.785, 0.51, 4.544], [3.032, 2.202, 6.668], [3.464, 1.859, 10.641], [7.323, 5.12, 4.108], [0.461, 8.924, 7.062], [1.351, 4.746, 0.072], [4.737, 10.753, 5.442], [2.796, 5.02, 2.491], [5.514, 10.264, 9.897], [2.521, 9.899, 4.03], [7.374, 5.075, 1.466], [3.865, 4.74, 10.386], [5.912, 0.942, 1.389], [3.303, 10.001, 0.499], [5.193, 3.621, 6.845], [3.739, 0.82, 2.695], [9.197, 6.421, 7.347], [3.935, 5.751, 7.84], [8.248, 0.022, 10.458], [1.116, 2.277, 1.242], [6.739, 2.561, 3.39], [3.782, 8.374, 2.22], [5.182, 6.44, 1.457], [5.906, 7.687, 4.032], [9.903, 4.334, 1.61], [8.437, 8.865, 8.673], [5.562, 1.196, 8.072], [6.669, 6.563, 7.057], [10.016, 5.691, 5.235], [8.648, 7.287, 3.434], [4.435, 2.605, 4.301], [9.643, 5.025, 9.454], [3.47, 7.72, 9.578], [2.481, 0.009, 8.733], [6.91, 4.789, 9.258], [10.75, 8.779, 4.486], [1.589, 4.699, 5.643], [0.456, 9.843, 9.976], [1.199, 10.569, 1.921]], "Zr": [[6.561, 3.032, 8.169], [6.375, 9.52, 5.185], [8.185, 6.491, 5.49], [1.878, 8.717, 5.465], [8.32, 3.657, 2.778], [0.054, 1.228, 2.89], [3.915, 6.541, 3.31], [3.277, 4.297, 6.59], [7.991, 6.512, 8.924], [1.223, 1.644, 7.559], [10.474, 5.967, 0.437], [0.136, 5.192, 7.078], [9.431, 9.148, 10.467], [4.794, 8.532, 0.342], [2.788, 3.571, 0.999], [2.396, 5.764, 9.352], [7.622, 10.745, 1.822], [9.095, 2.008, 5.985], [1.647, 8.653, 8.705], [7.0, 7.045, 2.34], [3.029, 1.136, 4.663], [9.675, 9.758, 6.001], [7.242, 10.607, 8.517], [5.765, 4.588, 0.297], [5.933, 3.821, 4.963], [5.023, 7.421, 7.921], [1.808, 0.603, 0.015], [4.077, 10.696, 7.376]]}}, "run_times": ["melt and quench on the learned potential PET-MAD-S 1.6 (with VASP's single points, to correct its pressure), 6 runs (99 to 101 atoms): 8,147 to 8,741 s each on 4 vCPUs (AMD EPYC).", "r²SCAN+rVV10 relaxation in VASP, 6 runs (99 to 101 atoms): 379 to 1,532 s each on 16 vCPUs (AMD EPYC, Intel Xeon).", "r²SCAN response to a field in VASP, 4 runs (99 to 101 atoms): 1,450 to 3,609 s each on 16 vCPUs (AMD EPYC, Intel Xeon).", "r²SCAN+rVV10 force constants in VASP, 4 runs (99 to 101 atoms): 672 to 818 s each on 16 vCPUs (AMD EPYC, Intel Xeon).", "r²SCAN+rVV10 elastic constants in VASP, 6 runs (99 to 101 atoms): 832 to 1,576 s each on 16 vCPUs (AMD EPYC, Intel Xeon).", "HSE06 levels in VASP, 4 runs (99 to 101 atoms): 271 to 395 s each on 16 vCPUs (AMD EPYC, Intel Xeon).", "r²SCAN optical spectrum in VASP, 4 runs (99 to 101 atoms): 804 to 1,600 s each on 16 vCPUs (AMD EPYC, Intel Xeon)."]}